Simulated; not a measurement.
{"formula": "LaTiPt2Cu", "space_group": "I-4m2", "property": "plasma frequency and Fermi velocity", "method": {"name": "r²SCAN", "program": "The DFT code and BoltzTraP2 26.3.1", "known_error": "In our tests on 28 metals, its plasma frequencies missed the measured ones by 13% in the median and were mostly too high, most of all in the magnets Fe and FeSn, at 1.7 and 2.6 times the measured."}, "notes": ["BoltzTraP2 interpolated the bands from 210 irreducible k-points. The sums over the Fermi surface are at 300 K, without spin–orbit coupling. The plasma frequency is Drude's, unscreened. All electrons are taken to have one mean free path λ, which isn't calculated. Correlations that make electrons heavier are left out."], "structure": {"cell": {"a": 3.974, "c": 12.233}, "sites": [["La", "2a", 0, 0, 0], ["Ti", "2c", 0, 0.5, 0.25], ["Pt", "4e", 0, 0, 0.3867], ["Cu", "2d", 0, 0.5, 0.75]], "relaxed_in": "r²SCAN", "starting_structure": "a calculated one from the Alexandria database"}, "values": {"plasma_frequency_eV": 3.28, "rms_fermi_velocity_1e5_m_per_s": 3.25, "resistivity_times_mean_free_path_1e-16_ohm_m2": 15.9, "lowest_plasma_frequency_eV": 2.55, "highest_plasma_frequency_eV": 3.59, "resistivity_times_mean_free_path_along_best_axis_1e-16_ohm_m2": 13.5, "resistivity_times_mean_free_path_along_worst_axis_1e-16_ohm_m2": 24.4}, "ground_state": {"method": "r²SCAN", "program": "dft", "energy_above_hull_meV_per_atom": 106, "magnetic_order": "none"}, "notes_on_the_results": {"notes": ["The plasma frequency is 3.59 eV in the ab plane and 2.55 along c, with a root mean square of 3.28. On their own k-mesh, these sums have 0.75 states per eV and atom at the Fermi level.", "The resistivity times λ is 13.5 × 10⁻¹⁶ Ω m² in the ab plane and 24.4 along c, with a harmonic mean of 15.9."]}, "run_times": {"this_property": ["r²SCAN single point with band energies, 3 runs (5 atoms, 512 k-points): from 18 s (bands at 87 k-points) to 44 s (bands at 320 k-points) on 4 vCPUs (Intel Xeon), summing to 90 s.", "BoltzTraP2, band interpolation and Boltzmann transport, 2 runs (5 atoms, 5 bands): 3 s (87 irreducible k-points) and 4 s (210 irreducible k-points) on 4 vCPUs (Intel Xeon).", "Together these used 6.5 vCPU-minutes."]}}